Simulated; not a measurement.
{"formula": "Cd2At3Br", "space_group": "Pmm2", "property": "refractive index and optical absorption", "method": {"name": "r²SCAN+rVV10 by independent particles, moved to HSE06's gap, without excitons, local fields, phonons or spin–orbit coupling", "program": "dft", "known_error": "In our test on PbTe, whose gap spin–orbit coupling nearly closes, this method falsely made it a solar cell of 28% efficiency."}, "notes": ["Local fields would lower the index and the absorption most for light polarised perpendicular to its layers. In our tests on four layered semiconductors, that index less the one within the layers was 0.2 to 0.6 too high, so a large birefringence may be half the real one, and a small one many times too small or of the wrong sign. If p, d or f levels of At form a band edge, spin–orbit coupling mixes them, which can shrink the spread between polarisations.", "The onsets share the error of HSE06's gap. We have no test against measurement on compounds of Po or At, and in our tests on 56 of Tl, Pb or Bi, HSE06 without spin–orbit coupling missed the measured gap by 0.5 eV on average, and was usually too wide.", "The remaining notes are on the crystal's structure and ground state.", "Nearly all the compounds of At from which the hull is built are copies of like elements' compounds, so a missing competing phase is likelier than usual.", "Spin–orbit coupling, left out unless a result names it, is strong in At. In our r²SCAN tests it raised four astatides' formation energies by 0.2 eV per At atom, lowered KAtF₄'s by as much, and narrowed the astatides' gaps by up to 0.9 eV.", "The gap in r²SCAN+rVV10 is typically 20 to 30% too narrow, by our tests.", "With spin–orbit coupling a gap in r²SCAN+rVV10 is usually too narrow, so it needn't be nearer the real one than the gap without."], "caution": "Some of these results are doubtful; see the notes after them.", "values": {"refractive_index_at_long_wavelengths": 2.21, "electronic_permittivity": 4.9, "refractive_index_at_589_nm": 2.42, "refractive_index_at_589_nm_by_polarisation": {"along a": 2.38, "along b": 2.47, "along c": 2.4}, "birefringence_at_long_wavelengths": 0.082, "birefringence_at_589_nm": 0.1, "abbe_number": null, "onset_of_direct_absorption_at_1_per_μm_eV": 2.16, "onset_above_band_gap_eV": 0.17, "onset_of_direct_absorption_at_10_per_μm_eV": 3.32, "direct_absorption_at_589_nm_per_μm": 0.64, "efficiency_of_an_ideal_solar_cell_0.5_μm_thick_by_direct_absorption_percent": 18.1}, "structure": {"cell": {"a": 4.38, "b": 4.469, "c": 12.452}, "sites": [["Cd", "1a", 0, 0, 0], ["Cd", "1d", 0.5, 0.5, 0.4743], ["At", "1b", 0, 0.5, 0.3247], ["At", "1b", 0, 0.5, 0.8543], ["At", "1c", 0.5, 0, 0.6223], ["Br", "1c", 0.5, 0, 0.12]], "relaxed_in": "r²SCAN+rVV10", "starting_structure": "a guess, made by putting other elements into another crystal's structure, with its cell estimated from like compounds, by learned potentials and a fit to DFT's volumes"}, "ground_state": {"method": "r²SCAN+rVV10", "program": "dft", "energy_above_hull_meV_per_atom": 47, "magnetic_order": "none"}, "notes_on_the_results": {"notes": ["Spin–orbit coupling takes much of HSE06's gap, so this spectrum, which lacks it, may be far from the real one.", "Every transition is moved up by 0.47 eV, which makes the least direct gap 2.00 eV, as in HSE06. That is also its band gap.", "The transition across r²SCAN+rVV10's least direct gap, at Γ, is allowed: its Kane energy 2|p|²/m is 1.56 eV, as a mean over polarisations (4.7 along a, 0.00 along b and 0.00 along c).", "Some polarisation reaches 1 per μm at 2.03 eV, and at 2.68 eV all of them do, a spread of 0.65 eV. By axis, it is first reached at 2.03 eV along a, 2.18 eV along b and 2.68 eV along c.", "Up to 9 eV, the mean ε₂, smoothed by 0.1 eV, has peaks of 5.0 at 4.6 eV, 6.3 at 6.3 eV, 6.2 at 6.9 eV and 5.5 at 8.1 eV.", "Light of 589 nm lies above the direct gap, so the index there is the real part of a complex one, which we haven't tested and which can change fast with the wavelength. The mean index rises by 0.1117 from 656 to 486 nm, for an Abbe number of 12.7, which doesn't count, since the crystal absorbs at or near those wavelengths.", "Sunlight (AM1.5G) offers 14.7 mA/cm² above the band gap of 2.00 eV, of which a film 500 nm thick on a mirror, with no reflection at its front, absorbs 11.6. With only the radiative loss of a perfect absorber with that gap, a film's efficiency would be 18.1%.", "Spin–orbit coupling, which is left out, narrows the least direct gap by 0.82 eV, and may move the onsets by as much. The absorption at 589 nm could then be much stronger. A solar cell's efficiency could be far from this one."]}, "run_times": {"this_property": ["HSE06 single point with band energies (6 atoms, 36 k-points, bands at 5 k-points): 73 s on 16 vCPUs (Intel Xeon).", "r²SCAN+rVV10 single point with independent-particle optics, 2 runs (6 atoms, 80 k-points): 22 s (1 k-point for the optics, 14 empty bands) and 2.3 min (42 empty bands, k·p interpolation between the k-points) on 4 vCPUs (AMD EPYC).", "Together these used 30 vCPU-minutes."]}}